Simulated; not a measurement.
{"material": "CrB₂ on ZnO(000-1)", "family": "contacts to zinc oxide and gallium oxide", "design": {"semiconductor": "ZnO", "face": "(000-1)", "contact": "CrB2"}, "method": "Our DFT code. The contact is strained by up to 7% to fit the semiconductor's face, in up to eight orientations. For each, the learned potential PET-MAD searches where the two crystals end and how their outer atoms lie. Cells are ranked by its interface energy plus its energy for straining 1 nm of the contact. The lowest four, of those within 0.4 J/m² of the lowest, are relaxed in r²SCAN with PAW at 480 eV. Each alternates semiconductor and contact, with no vacuum and two interfaces, which are searched separately. Unless the face is polar, its barrier is the mean of the two. The electrostatic potential in the semiconductor's middle places the bulk's HSE06 band edges against r²SCAN's Fermi level, and the result is the mean over the cells. A cell's k-mesh is shifted to leave out the zone's centre and its other high-symmetry points, so that r²SCAN's narrow gap holds the Fermi level back less. VASP supplied the edges' small steps from the k-mesh to the true extrema, and the valence edge's rise by spin–orbit coupling.", "check_against_measurements": {"summary": "This method failed its comparison with measurements on such contacts. Against published electron barriers of 28 contacts on ZnO and β-Ga₂O₃, it was 0.57 eV off (root mean square), and 0.28 eV too low on average. The difference between two contacts was 0.75 eV off, which is worse than the 0.25 eV of predicting none, as it makes barriers vary with the metal far more than measured ones do. Compounds and interface energies are unchecked. That comparison came before the search was made to favour stoichiometric faces, and a rerun of most of its cases was still worse than predicting none. The calculated gaps of ZnO and β-Ga₂O₃ are only 2.50 and 4.19 eV, against a measured 3.35 (as quoted in Allen's thesis, University of Canterbury, 2008) and 4.88 (as quoted by Mock et al., Physical Review B 96, 245205, 2017), so hole barriers are probably too low. So these values are this method's, and aren't known to be a real contact's.", "properties": {}}, "no_result": "3 of its 3 cells gave no result, as their electrons didn't reach self-consistency, their distances or energies were impossible, or their runs were lost.", "run_times": ["structure search with the learned potential PET-MAD, 6 runs (106 to 271 atoms): 377 to 1,255 s each on 16 vCPUs (AMD EPYC, Intel Xeon)."]}